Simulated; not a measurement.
{"formula": "C8H8Cu3Na2O16", "space_group": "P-1", "property": "band gap", "method": {"name": "HSE06, without phonons or spin–orbit coupling", "program": "dft", "known_error": "In our tests on nine magnetic oxides of copper, HSE06's gap was always wider than the measured one, by 1.4 eV on average."}, "notes": ["Whether the gap is direct is judged in the zone of the magnetic cell, which is twice as large as the crystal's primitive cell and folds its bands.", "Excitations within a partly filled d shell can absorb light far below this gap.", "The remaining notes are on the crystal's structure and ground state.", "r²SCAN binds monovalent Cu in oxides too weakly against divalent Cu and the metal, by about 0.1 eV for each Cu atom in our test against measurement. So it makes Cu₂O unstable against CuO and Cu, though the real one is stable.", "r²SCAN+rVV10 can choose the wrong magnetic order, or give one to a crystal that really has none."], "caution": "The crystal's structure or ground state is in some doubt; see the notes after the results.", "structure": {"cell": {"a": 7.544, "b": 7.502, "c": 8.651, "alpha": 112.08, "beta": 107.71, "gamma": 99.26}, "sites": [["Na", "2i", 0.4485, 0.2225, 0.4754], ["Cu", "1a", 0, 0, 0], ["Cu", "2i", 0.1146, 0.4643, 0.4198], ["H", "2i", 0.1702, 0.684, 0.049], ["H", "2i", 0.1827, 0.2335, 0.7556], ["H", "2i", 0.361, 0.9804, 0.8503], ["H", "2i", 0.435, 0.4593, 0.1314], ["C", "2i", 0.1282, 0.3144, 0.6779], ["C", "2i", 0.2529, 0.8331, 0.7473], ["C", "2i", 0.2647, 0.8286, 0.1692], ["C", "2i", 0.3217, 0.3732, 0.1554], ["O", "2i", -0.0006, 0.3904, 0.7108], ["O", "2i", 0.0945, 0.7881, 0.7649], ["O", "2i", 0.1918, 0.224, 0.0153], ["O", "2i", 0.2015, 0.3228, 0.5666], ["O", "2i", 0.2077, 0.9839, 0.1866], ["O", "2i", 0.2986, 0.7269, 0.6233], ["O", "2i", 0.3362, 0.4343, 0.3161], ["O", "2i", 0.4195, 0.837, 0.28]], "relaxed_in": "r²SCAN+rVV10", "starting_structure": "a measured one from the Crystallography Open Database"}, "values": {"band_gap_eV": 3.49, "gap_type": "direct", "least_direct_gap_eV": 3.49, "sizes_of_the_largest_moments_within_atomic_spheres_μB": {"Cu": 0.77}}, "ground_state": {"method": "r²SCAN+rVV10", "program": "dft", "energy_above_hull_meV_per_atom": 156, "band_gap_eV": 1.22, "magnetic_order": "antiferromagnetic"}, "notes_on_the_results": {"notes": ["The remaining notes are on the crystal's structure and ground state.", "Its volume ends 6% smaller than in the measured structure from which it began."]}, "run_times": {"this_property": ["HSE06 single point with band energies (74 atoms, 12 k-points, bands at 6 k-points, spin-polarised): 88 s on 32 vCPUs (AMD EPYC)."]}}